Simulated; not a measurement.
{"formula": "Bi2ZnB2O7", "space_group": "Pba2", "property": "the gap in a hybrid made for molecules, with unscreened exchange at long range", "method": {"name": "a long-range corrected hybrid, starting from the crystal as relaxed in r²SCAN", "program": "dft", "settings": {"hybrid": "LC-wPBE"}, "run_in": "LC-ωPBE", "as_run": ["The DFT code calculated the crystal as relaxed in r²SCAN, with no atom moved, in LC-ωPBE, which has no exact exchange at short range and 100% at long range, on PBE."], "in_general": "CAM-B3LYP (Yanai et al., 2004) and LC-ωPBE (Vydrov and Scuseria, 2006) lack a crystal's screening. Spin–orbit coupling and zero-point motion are left out. Allowing for those, in our tests CAM-B3LYP's gaps were 1 to 3 eV too wide in semiconductors and main-group oxides, and LC-ωPBE's 4 to 5, reaching 5 and 7 with partly filled d shells. CAM-B3LYP was within about 1 eV in alkali halides and alkaline-earth fluorides. The DFT code gives the levels and the moments. Our own scripts find the band edges, taking levels between the k-mesh's points from a like hybrid of shorter range.", "caveats": ["Spin–orbit coupling, which is left out, may narrow this gap. In our tests on 266 insulators with bismuth, pooled over methods from PBE and r²SCAN to hybrids and G₀W₀, it took 0.45 eV off the gap in the median, and up to 1.7."]}, "notes": ["The DFT code calculated the crystal as relaxed in r²SCAN, with no atom moved, in LC-ωPBE, which has no exact exchange at short range and 100% at long range, on PBE."], "structure": {"cell": {"a": 10.831, "b": 11.009, "c": 4.903}, "sites": [["Bi", "4c", 0.0155, 0.1873, 0.0023], ["Bi", "4c", 0.1801, 0.5326, 0], ["Zn", "4c", 0.2411, 0.2597, 0.5111], ["B", "4c", 0.015, 0.6271, 0.4575], ["B", "4c", 0.1159, 0.9802, 0.4974], ["O", "2a", 0, 0, 0.622], ["O", "2b", 0, 0.5, 0.3675], ["O", "4c", 0.0212, 0.6411, 0.7533], ["O", "4c", 0.0861, 0.2981, 0.3336], ["O", "4c", 0.1306, 0.672, 0.3158], ["O", "4c", 0.1346, 0.0234, 0.2424], ["O", "4c", 0.198, 0.9158, 0.6453], ["O", "4c", 0.2, 0.175, 0.8443]], "relaxed_in": "r²SCAN", "starting_structure": "a measured one from the Crystallography Open Database"}, "values": {"band_gap_by_LC-ωPBE_in_eV": 8.65}, "notes_on_the_results": {"notes": ["Band gap (LC-ωPBE): 8.65 eV, indirect, from Γ to the zone-boundary point k = (0, 0, 0.5). The least direct gap is 8.94 eV, at the zone-boundary point k = (0, 0, 0.5). Spin–orbit coupling, which is left out, may narrow this gap. In our tests on 266 insulators with bismuth, pooled over methods from PBE and r²SCAN to hybrids and G₀W₀, it took 0.45 eV off the gap in the median, and up to 1.7. r²SCAN's own gap is 2.96 eV, and its least direct gap is 3.15 eV. Here k is in the reciprocal axes of the conventional cell."]}, "run_times": {"this_calculation": ["LC-ωPBE single point (48 atoms, 20 k-points): 3.3 min on 32 vCPUs (AMD EPYC).", "The DFT code, double-range-separated hybrid single point with band energies (48 atoms, 20 k-points, bands at 6 k-points): 4.0 min on 32 vCPUs (AMD EPYC).", "Together these used 3.9 vCPU-hours."]}}